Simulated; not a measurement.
{"formula": "C6H8CdI2N4", "space_group": "C2/c", "property": "orbital make-up of the electronic states", "method": {"name": "r²SCAN+rVV10, with Löwdin's projections of the states", "program": "our DFT code", "known_error": "In our tests on 61 crystals, our DFT code and VASP agreed within 0.05 eV on a centre and 1 point on a share nine times in ten, but another choice of orbitals often changes a share by 10 to 60% of itself, and typically moves a centre by 0.1 eV, or by 0.3 for an early metal's d and 0.7 for a metal's p."}, "notes": ["Our DFT code projects the states on free atoms' orbitals, made orthogonal by Löwdin's method, and our own script averages over energy, so counts and shares are approximate.", "A shell's centre is the mean energy of the middle 80% of its filled states, over all its element's atoms, and its marks are the means around their 10% and 90% points. Its count includes its share of the bonds, so a formally empty shell has one too.", "In our tests against measurement (in arXiv:1505.05245 and arXiv:2007.11150), r²SCAN put the d states of Zn and Cd 1.6 to 3.2 eV too high.", "Energies are from the valence-band top, and states are counted down to −12 eV, or −17 for Cd 4d. A shell may have gaps between its marks, so its centre is a mean and needn't be a level. Weight in a distant band can pull a mark far out, and the centre too.", "The shares of the highest filled and the lowest empty state are means over any states that are degenerate with them. Those within 0.3 eV can differ, since a flatter band nearby can outweigh that state.", "These states are calculated without spin–orbit coupling, which would split I 5p.", "The remaining notes are on the crystal's structure and ground state.", "The gap in r²SCAN+rVV10 is typically 20 to 30% too narrow, by our tests."], "caution": "Some of these results are doubtful; see the notes after them.", "structure": {"cell": {"a": 18.394, "b": 4.194, "c": 14.692, "beta": 94.44}, "sites": [["Cd", "4e", 0, 0.0557, 0.25], ["C", "8f", 0.1711, 0.1839, 0.1931], ["C", "8f", 0.1759, 0.0485, 0.559], ["C", "8f", 0.2169, 0.1331, 0.1227], ["N", "8f", 0.1066, 0.0433, 0.1739], ["N", "8f", 0.1108, 0.0958, 0.5922], ["H", "8f", 0.0677, 0.2232, 0.5643], ["H", "8f", 0.181, 0.3159, 0.2559], ["H", "8f", 0.1872, 0.1455, 0.4937], ["H", "8f", 0.2278, 0.2851, 0.8811], ["I", "8f", 0.0621, 0.4514, 0.8792]], "relaxed_in": "r²SCAN+rVV10", "starting_structure": "a measured one from the Crystallography Open Database"}, "values": {"filled_shells": {"Cd 4d": {"electrons_per_atom": 10.0, "centre_eV": -7.46, "lower_mark_eV": -7.7, "upper_mark_eV": -7.1}, "C 2p": {"electrons_per_atom": 2.9, "centre_eV": -5.07, "lower_mark_eV": -10.0, "upper_mark_eV": -1.4}, "N 2p": {"electrons_per_atom": 3.4, "centre_eV": -5.65, "lower_mark_eV": -10.5, "upper_mark_eV": -1.4}, "H 1s": {"electrons_per_atom": 0.7, "centre_eV": -7.33, "lower_mark_eV": -10.6, "upper_mark_eV": -4.9}, "I 5p": {"electrons_per_atom": 5.6, "centre_eV": -1.19, "lower_mark_eV": -2.7, "upper_mark_eV": -0.5}}, "shares_within_0.3_eV_of_the_valence_band_top_percent": {"I 5p": 95, "Cd 4d": 2, "C 2p": 1, "N 2p": 1, "the rest": 1}, "shares_within_0.3_eV_of_the_conduction_band_bottom_percent": {"I 5p": 14, "N 2p": 10, "C 2p": 7, "H 1s": 2, "the rest": 67}, "shares_of_the_highest_filled_state_percent": {"I 5p": 96, "Cd 4d": 2}, "shares_of_the_lowest_empty_state_percent": {"I 5p": 14, "N 2p": 7, "C 2p": 5, "H 1s": 1, "the rest": 73}}, "ground_state": {"method": "r²SCAN+rVV10", "program": "our DFT code", "energy_above_hull_meV_per_atom": 221, "magnetic_order": "none"}, "notes_on_the_results": {"notes": ["What a shell has below the lowest energy that is counted, as in the 2s bands of N, O and F, is left out, so its count can be short. That limit may run through a band here, so the marks and centres of N 2p and H 1s may depend on it.", "The rest of the states lies in shells that aren't named, such as most elements' outer s, or in no orbital, as between the atoms. At the conduction-band bottom it is so large that the named shells are a poor description. Most metals' empty p shells aren't projected on, so their neighbours' counts and shares take in part of that weight."]}, "run_times": {"this_property": ["Our DFT code, r²SCAN+rVV10 single point with density of states (42 atoms, 108 k-points, 784-point k-mesh for the density of states): 2.2 min on 16 vCPUs (AMD EPYC)."]}}